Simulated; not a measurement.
{"formula": "Au3Sb2", "space_group": "P-3m1", "property": "electric field gradients and quadrupole couplings", "method": {"name": "r²SCAN", "program": "dft", "known_error": "These runs use's own PAW data, which differ from the ground state's."}, "notes": ["The gradients are for atoms at rest. Vzz is the tensor's principal value of largest size. A coupling is the size of eQVzz/h, for the isotope's tabulated quadrupole moment Q (Stone, IAEA, INDC(NDS)-0833, 2021). A site's number counts its element's sites in the structure's order.", "Spin–orbit coupling is left out, which can move the gradients at and beside Au and Sb. In our tests it moved some heavy elements' by next to nothing, and Bi's in Bi₂Se₃ by over half."], "caution": "Some of these results are doubtful; see the notes after them.", "structure": {"cell": {"a": 3.978, "c": 8.296}, "sites": [["Au", "1a", 0, 0, 0], ["Au", "2d", "1/3", "2/3", 0.4], ["Sb", "2d", "1/3", "2/3", 0.7927]], "relaxed_in": "r²SCAN", "starting_structure": "a calculated one from the Alexandria database"}, "values": {"sites": {"Au1": {"Vzz_1e21_V_per_m2": -2.99, "asymmetry": 0.0, "Vzz_axis": "along c", "isotope": "197Au", "quadrupole_coupling_size_MHz": 39.5, "highest_NQR_line_MHz": 19.8}, "Au2": {"Vzz_1e21_V_per_m2": -1.08, "asymmetry": 0.0, "Vzz_axis": "along c", "isotope": "197Au", "quadrupole_coupling_size_MHz": 14.3, "highest_NQR_line_MHz": 7.15}, "Sb": {"Vzz_1e21_V_per_m2": -2.47, "asymmetry": 0.0, "isotope": "121Sb", "quadrupole_coupling_size_MHz": 32.5, "highest_NQR_line_MHz": 9.75}}}, "ground_state": {"method": "r²SCAN", "program": "dft", "energy_above_hull_meV_per_atom": 79, "magnetic_order": "none"}, "notes_on_the_results": {"notes": ["At Au1, a coarser mesh of k-points changes the gradient by 16%.", "By Löwdin's projections in the DFT code, Au1's d orbitals hold 9.63 electrons, and dxy + dx²−y² − (dxz + dyz)/2 − dz² is +0.02, with z along the axis of Vzz; Au2's d orbitals hold 9.69 electrons, and dxy + dx²−y² − (dxz + dyz)/2 − dz² is +0.04, with z along the axis of Vzz. These counts move charge from anions to cations, so they compare only between sites with like neighbours, and to about 0.03 electron. A positive imbalance makes Vzz more positive, but uneven p orbitals, which aren't counted, often outweigh it.", "The gradient at Au1 and Au2 is less sure than the known error says. Those of linear gold(I) were 11 to 38% too small, and those of square-planar gold(III) up to 1.9 mm/s off, most of all where the measured one is near zero.", "At Sb, a coarser mesh of k-points may change the gradient by up to a quarter, or by 0.04 × 10²¹ V/m² where it is small.", "The remaining notes are on the crystal's structure and ground state.", "Another structure of this formula, one from Alexandria in space group Ibam, lies 23 meV per atom below the crystal."]}, "run_times": {"this_property": ["r²SCAN single point with electric field gradients (5 atoms, 4,320 k-points): 1.7 min on 4 vCPUs (Intel Xeon).", "r²SCAN single point with electric field gradients on a coarser k-mesh as a check (5 atoms, 1,944 k-points): 54 s on 4 vCPUs (Intel Xeon).", "r²SCAN single point (5 atoms, 882 k-points): 8 s on 4 vCPUs (AMD EPYC).", "Together these used 11 vCPU-minutes."]}}